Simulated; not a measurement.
{"formula": "Li2CePaSe4", "space_group": "P2/m", "property": "Bader charges", "method": {"name": "r²SCAN, with Bader's analysis of the density", "program": "our DFT code", "known_error": "In our tests on over 100 crystals, our DFT code's and VASP's mean charges of an element differed by 0.01 e in the median, and by about 0.3 e at most, in perchlorates, where our DFT code's match a calculation with all the electrons."}, "notes": ["A Bader charge is not an oxidation state: in a salt it's usually smaller, and in an alloy it also counts how the atoms share the space.", "Our own script averages the atoms' charges, and gives any maximum of the density on a bond between two like atoms of a non-metal or metalloid to those atoms.", "Electrons between the atoms, as in an electride, count as an atom's unless the density has a maximum there.", "The values leave out spin–orbit coupling.", "The remaining notes are on the crystal's structure and ground state.", "Few compounds of Pa have been made, so a missing competing phase is likelier than usual.", "r²SCAN leaves the 4f electron of trivalent Ce at the Fermi level, which can make an insulator a metal. A partly filled 4f shell has several states in r²SCAN, and a calculation can end in one that is up to 0.1 eV per atom above the lowest.", "A partly filled 5f shell has several states in r²SCAN, and a calculation can end in one that is up to 0.1 eV per atom above the lowest, with another gap and another ranking of the magnetic orders.", "r²SCAN puts the filled 5f levels of protactinium too high and the empty ones too low, which can close a gap, and then makes its magnetic order unreliable.", "r²SCAN can give a metal moments that are too large, or that the real one lacks, and can choose the wrong order."], "caution": "The crystal's structure or ground state is in some doubt; see the notes after the results.", "structure": {"cell": {"a": 6.994, "b": 4.123, "c": 7.26, "beta": 109.93}, "sites": [["Li", "1a", 0, 0, 0], ["Li", "1f", 0, 0.5, 0.5], ["Ce", "1e", 0.5, 0.5, 0], ["Pa", "1g", 0.5, 0, 0.5], ["Se", "2m", 0.2397, 0, 0.7367], ["Se", "2n", 0.2396, 0.5, 0.25]], "relaxed_in": "r²SCAN", "starting_structure": "a calculated one from the Alexandria database"}, "values": {"mean_charges_e": {"Li": 0.91, "Ce": 1.72, "Pa": 1.92, "Se": -1.36}, "mean_basin_volumes_Å3": {"Li": 4.2, "Ce": 21.1, "Pa": 22.5, "Se": 36.2}}, "ground_state": {"method": "r²SCAN", "program": "our DFT code", "energy_above_hull_meV_per_atom": 40, "magnetic_order": "ferromagnetic", "kind_of_order_is_decided_in_this_method": false}, "notes_on_the_results": {"notes": ["The remaining notes are on the crystal's structure and ground state.", "The ground state's moments on protactinium are the spins alone, without the orbital moments that spin–orbit coupling brings. The real moments on protactinium, and their order, may be quite different, or they may vanish.", "The magnetic order is undecided, since the lowest states are too close to rank with confidence.", "Spin–orbit coupling takes the ground state's density of states at the Fermi level from 0.26 to 0.44 per eV per atom."]}, "run_times": {"this_property": ["Our DFT code, r²SCAN single point with Bader charges (8 atoms, 432 k-points, spin-polarised): 62 s on 16 vCPUs (AMD EPYC)."]}}